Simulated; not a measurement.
{"formula": "Mg4Pt15Sb", "space_group": "P4/mmm", "property": "vacancy", "of": {"defect": "Pt vacancy", "site": ["Pt", "1c", 0.5, 0.5, 0], "charge": 0}, "method": {"name": "r²SCAN supercell, relaxed in a fixed cell", "program": "dft", "known_error": "In 25 pure metals the vacancy's energy was 0.3 eV from the measured one on average and up to 1.1 eV off; no alloy or metallic compound was checked, and of magnetic compounds only two oxides, whose O vacancies were 0.3 and 0.9 eV too high."}, "notes": ["It is in a supercell of 100 atoms that repeats every 8.8 Å.", "In the compound the chemical potential of Pt is at most its element's, and wherever it is lower, the vacancy costs less by as much.", "An element's sites are numbered in the order in which the structure lists them.", "The values leave out spin–orbit coupling."], "structure": {"cell": {"a": 3.945, "c": 19.829}, "sites": [["Mg", "2g", 0, 0, 0.2056], ["Mg", "2g", 0, 0, 0.4013], ["Pt", "1c", 0.5, 0.5, 0], ["Pt", "2e", 0, 0.5, 0.5], ["Pt", "2h", 0.5, 0.5, 0.2041], ["Pt", "2h", 0.5, 0.5, 0.4013], ["Pt", "4i", 0, 0.5, 0.1058], ["Pt", "4i", 0, 0.5, 0.303], ["Sb", "1a", 0, 0, 0]], "relaxed_in": "r²SCAN", "starting_structure": "a calculated one from the Alexandria database"}, "values": {"formation_energy_with_its_atom_put_in_its_element_eV": 0.09, "the_same_with_no_atom_moved_eV": 0.48, "element_as": "fcc Pt (space group Fm-3m)", "change_of_net_moment_muB": 0.0}, "ground_state": {"method": "r²SCAN", "program": "dft", "energy_above_hull_meV_per_atom": 16, "magnetic_order": "none"}, "notes_on_the_results": {"notes": ["Of the sites that DFT relaxed, the cheapest is Pt1.", "Relaxing moves the nearest atoms: 4 Sb by 0.13 Å inwards; 8 Pt by 0.07 Å inwards.", "A learned potential (PET-OMat) gave DFT its first guesses, and found no other low minimum by pushing the atoms around this vacancy. Also relaxed: Pt5, 0.91 eV higher (its largest move is Sb's 0.21 Å). That comparison is only on the relaxation's coarser k-points. Further sites were relaxed only with that potential, which puts Pt6, Pt2, Pt4 and Pt3 higher, though it can misrank them."]}, "run_times": {"this_property": ["The learned potential PET-OMat, relaxations of a supercell with a vacancy (99 atoms, 6 defect positions): 29 s on 16 vCPUs (Intel Xeon).", "r²SCAN relaxation in a fixed cell, 3 runs (12 k-points): from 71 s (100 atoms, 5 steps) to 3.5 min (99 atoms, 4 steps) on 16 vCPUs, summing to 5.9 min.", "r²SCAN single point, 8 runs: from 71 s (99 atoms, 12 k-points) to 8.9 min (99 atoms, 12 k-points, spin-polarised) on 16 vCPUs, summing to 31 min.", "r²SCAN single point (20 atoms, 60 k-points): 60 s on 4 vCPUs (Intel Xeon).", "Together these used 9.9 vCPU-hours.", "Its runs, timed or not, include those on the perfect crystal, but not any shared ones behind its element's energy."]}}